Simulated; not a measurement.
{"formula": "Ni2AuAl", "space_group": "P4/mmm", "property": "relaxed structure and formation energy", "method": {"name": "r²SCAN", "program": "dft", "known_error": "On alloys and other crystals with few anions or none in our tests, it missed measured formation enthalpies by 0.05 eV per atom and volumes by 1.5% on average. Its competing phases and elements may have used any of our builds. Put on one zero, their energies agreed within 0.13 meV per atom in nine of ten, but about one magnetic run in fifty ended in another state."}, "notes": ["The values with spin–orbit coupling rest on a further run, with no atom moved. All the others leave it out.", "The hull is built from a list of measured and predicted phases of these elements, in the same method. Most of those were relaxed by a learned potential and then loosely by DFT, which in a few left the potential's cell as it was.", "In our tests the cohesive energies of 22 transition metals missed by 0.4 eV per atom on average, and a compound carries its elements' errors in proportion.", "The states at the Fermi level are averaged over about 0.1 eV.", "The formation energy is relative to ferromagnetic fcc Ni, fcc Au and fcc Al.", "Our list of phases has no other structure of this formula, so none was compared."], "structure": {"cell": {"a": 2.873, "c": 6.202}, "sites": [["Ni", "2g", 0, 0, 0.2813], ["Au", "1c", 0.5, 0.5, 0], ["Al", "1d", 0.5, 0.5, 0.5]], "relaxed_in": "r²SCAN", "before_relaxation": {"source": "a calculated one from the Alexandria database", "space_group": "Pmmm", "cell": {"a": 2.867, "b": 2.968, "c": 6.226}, "sites": [["Ni", "2q", 0, 0, 0.2828], ["Au", "1f", 0.5, 0.5, 0], ["Al", "1h", 0.5, 0.5, 0.5]]}}, "values": {"formation_energy_eV_per_atom": -0.315, "energy_above_hull_meV_per_atom": 71, "cohesive_energy_eV_per_atom": 4.39, "band_gap_eV": 0.0, "states_at_fermi_level_per_eV_per_atom": 0.5, "unenhanced_sommerfeld_coefficient_mJ_per_K2_per_mol_of_atoms": 1.19, "density_g_per_cm3": 11.08, "volume_Å3_per_atom": 12.79, "magnetic_order": "none", "formation_energy_with_spin_orbit_eV_per_atom": -0.324, "band_gap_with_spin_orbit_eV": 0.0, "states_at_fermi_level_with_spin_orbit_per_eV_per_atom": 0.51, "dimensions_of_bonding": 3, "is_polar": false, "nearest_neighbours_Å": {"Ni–Al": 2.44, "Ni–Au": 2.68}, "neighbours": {"Ni": "4 Al at 2.44 Å, 4 Au at 2.68 Å and 5 Ni (1 at 2.71 and 4 at 2.87 Å)", "Au": "8 Ni at 2.68 Å and 4 Au at 2.87 Å", "Al": "8 Ni at 2.44 Å [cube]"}, "shortest_distances_of_other_pairs_Å": {"Al–Al": 2.87, "Au–Al": 3.1}, "lowest_mixture_of_other_formulas": [{"formula": "Ni2Al", "space_group": "Pmma", "share_of_atoms": 0.75, "formation_energy_eV_per_atom": -0.515, "structure_is_by_analogy": true}, {"formula": "Au", "share_of_atoms": 0.25}], "energy_above_that_mixture_meV_per_atom": 71}, "notes_on_the_results": {"notes": ["DFT reaches this structure both by itself and after a learned potential has taken the relaxation's first steps. No distortion of lower symmetry was looked for, except any that an order of spins or orbitals brings, so the crystal may be unstable against one.", "The crystal's relaxation began in space group Pmmm with 4 atoms in the primitive cell, and ended within 0.03 Å of the higher symmetry of space group P4/mmm.", "No lower state came from starting with parallel or opposed spins."]}, "run_times": {"relaxation_and_ground_state": ["The learned potential PET-OMat, first guess at the structure, which DFT may not use (4 atoms): 12 s on 4 vCPUs (AMD EPYC).", "r²SCAN single point, 12 runs: from 6 s (4 atoms, 180 k-points, spin-polarised) to 27 s (8 atoms, 288 k-points, spin-polarised, light settings) on 4 vCPUs (Intel Xeon), summing to 2.8 min.", "r²SCAN relaxation, 3 runs (4 atoms): from 14 s (294 k-points, spin-polarised, 6 steps) to 22 s (720 k-points, 9 steps) on 4 vCPUs (Intel Xeon), summing to 52 s.", "r²SCAN relaxation (4 atoms, 4,046 k-points, 9 steps): 36 s on 16 vCPUs (Intel Xeon).", "r²SCAN single point with band energies (4 atoms, 968 k-points, bands at 378 k-points): 10 s on 4 vCPUs (Intel Xeon).", "r²SCAN single point with density of states (4 atoms, 2,744 k-points): 15 s on 4 vCPUs (Intel Xeon).", "r²SCAN+SOC single point with density of states (4 atoms, 2,744 k-points): 20 s on 16 vCPUs (Intel Xeon).", "Together these used 32 vCPU-minutes."]}}